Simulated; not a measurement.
{"formula": "CaMgCdF6", "space_group": "P4_2nm", "property": "electric field gradients and quadrupole couplings", "method": {"name": "r²SCAN", "program": "dft", "known_error": "In our tests on 74 crystals, 83 quadrupole couplings of various elements lay typically 10% from the measured ones, and within 25% four times in five, though small ones can be far off."}, "notes": ["The gradients are for atoms at rest. Vzz is the tensor's principal value of largest size. A coupling is the size of eQVzz/h, for the isotope's tabulated quadrupole moment Q (Stone, IAEA, INDC(NDS)-0833, 2021). A site's number counts its element's sites in the structure's order.", "The remaining notes are on the crystal's structure and ground state.", "The gap of a halide in r²SCAN is typically 25 to 35% too narrow, by our tests."], "caution": "Some of these results are doubtful; see the notes after them.", "values": {"sites": {"Ca": {"Vzz_1e21_V_per_m2": 2.36, "asymmetry": 0.09, "isotope": "43Ca", "quadrupole_coupling_size_MHz": 2.33, "highest_NQR_line_MHz": 0.499}, "Mg": {"Vzz_1e21_V_per_m2": 0.62, "asymmetry": 0.47, "Vzz_axis": "at right angles to c", "isotope": "25Mg", "quadrupole_coupling_size_MHz": 2.96, "highest_NQR_line_MHz": 0.855}, "Cd": {"Vzz_1e21_V_per_m2": 5.09, "asymmetry": 0.04}, "F1": {"Vzz_1e21_V_per_m2": -3.99, "asymmetry": 0.93}, "F2": {"Vzz_1e21_V_per_m2": 4.98, "asymmetry": 0.76}, "F3": {"Vzz_1e21_V_per_m2": 5.35, "asymmetry": 0.87}}}, "structure": {"cell": {"a": 4.977, "c": 10.057}, "sites": [["Ca", "2a", 0, 0, 0], ["Mg", "2a", 0, 0, 0.3342], ["Cd", "2a", 0, 0, 0.6686], ["F", "4c", 0.1845, 0.1845, 0.4859], ["F", "4c", 0.1867, 0.1867, 0.1834], ["F", "4c", 0.2157, 0.2157, 0.8334]], "relaxed_in": "r²SCAN", "starting_structure": "a calculated one from the Alexandria database"}, "ground_state": {"method": "r²SCAN", "program": "dft", "energy_above_hull_meV_per_atom": 56, "magnetic_order": "none"}, "notes_on_the_results": {"notes": ["Where the asymmetry is near 1, Vzz's sign and axis say little."]}, "run_times": {"this_property": ["r²SCAN single point with electric field gradients (18 atoms, 144 k-points): 31 s on 4 vCPUs (Intel Xeon)."]}}